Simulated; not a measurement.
{"title": "Diffusion of Ag through CuAl₂, by Al vacancies", "series": ["Ag in intermetallic compounds, on a host atom's site", "Guests in CuAl₂, on the Al site"], "method": "Plane-wave PAW DFT in our DFT code, in a neutral periodic cell of the ideal crystal, of fixed size, at 0 K, with no zero-point energy or spin–orbit coupling. The learned potential PET-MAD-S 1.6 proposed starting structures, and gives none of the values. r²SCAN relaxed them with quicker settings: a 2×2×2 k-mesh, a smearing of 0.2 eV, coarser grids, larger cores for a host's late metals, and plane waves that fade out around 390 eV. r²SCAN's energies are single points at those structures, on a 6×6×5 mesh (interpolated from a coarser one) with that cutoff at 450 eV and a search for lower electronic and magnetic states, and are extrapolated from a smearing of 0.1 eV to none. PBEsol, RPBE and optB86b-vdW gave single points on the coarse mesh, with spin only where r²SCAN has moments and with those structures stretched to each one's own lattice, and take r²SCAN's correction for the mesh.", "search": "The potential found 17 forms and tried 78 paths between them. r²SCAN then made 15 relaxations, screened the saddles that could matter by single points, and made 17 climbing-image elastic bands, from bent starts. No saddle's vibrations were calculated. The search allows one vacancy, within 5.6 Å of the guest, and at most one host atom on a wrong site, so it leaves out clusters of vacancies. This is diffusion through the perfect lattice, while in a real film grain boundaries are often much faster.", "definitions": "The migration barrier is the highest saddle of the lowest path found on which the guest can travel without end, over the defect's lowest form. The pair has to travel as a whole, so the vacancy must also get round the guest, or leave it and come back. A binding energy is positive where the two attract. The activation energies are the highest saddle over the lone guest on its site, with and without the cost of making the vacancy, and hold at low temperature while few guests are paired. But where a vacancy costs less than the binding energy, most guests on these sites are paired in equilibrium, so the one with equilibrium vacancies counts from the pair, and equals the migration barrier. Clusters aren't allowed for. A guest that prefers another sort of site has to pay that difference too. A removed host atom goes to a reservoir at either of two limits. Each is where the host meets that pure element (face-centred cubic Cu; face-centred cubic Al) or, if that comes first, where the other element's vacancies cost nothing. Each method has its own limits, which are named as in r²SCAN. These are outer bounds, which ignore antisites, the host's other compounds and any that the guest would form. A relaxation volume is by how much the defect would swell the crystal at a fixed shape (which the bulk modulus also assumes), and directions are on the conventional cell's three axes.", "known_errors": "Against measurements, the main method's activation energies with equilibrium vacancies, taken at a pure element's chemical potential or midway between the two and not at these records' narrower limits, were 51% off on average (2.25 eV, and at worst 101% too high, for Mo in MoSi₂) for 10 cases in TiC, ZrC, NbC, NiAl, MoSi₂, TiSi₂, CoSi₂ and TiN, and 9 were too high. That misses our mark for the values. The other functionals erred alike. The cell's size and the search's limits explain a part. The rest, which wasn't tested, is probably that real samples are off stoichiometry, and diffuse by clusters of defects or along boundaries. So diffusion in a real film may be many decades faster. The barrier wasn't checked apart from the other terms. In tests, a final mesh 1.6 times as dense moved 9 barriers by 0.01 eV on average (0.4% of their size, and 0.03 eV at most), and 21 vacancies' formation energies by 0.03 eV on average (1.4% of their size, and 0.13 eV at most). Cells of twice the size moved 14 barriers by 0.09 eV on average (3.0% of their size, and 0.39 eV at most), and 12 vacancies' formation energies by 0.07 eV on average (2.3% of their size, and 0.29 eV at most). VASP in our DFT code's place moved 7 barriers by 0.01 eV on average (0.3% of their size, and 0.02 eV at most), and 4 vacancies' formation energies by 0.01 eV on average (0.3% of their size, and 0.02 eV at most). The search can miss a lower path or form. Of 53 routes that a test searched again, twice as hard and with other potentials, 4 ended with a saddle or a resting form over 0.1 eV lower, and 2 with one that much higher, by up to 23% of the barrier. Binding energies are less sure in proportion. The denser mesh moved 7 of them by 0.03 eV on average (9% of their size, and 0.06 eV at most), and the larger cells moved 10 by 0.04 eV (10%, and 0.14 eV at most).", "host": {"name": "CuAl₂", "structure": "the θ phase", "space_group": "I4/mcm (140)", "r²SCAN lattice constants, Å": [6.001, 6.001, 4.801], "r²SCAN bulk modulus, GPa": 114, "supercell": "96 sites, at least 12 Å from their images", "formation energy, eV per atom": {"r²SCAN": -0.16, "PBEsol": -0.17, "RPBE": -0.15, "optB86b-vdW": -0.16}, "r²SCAN mean Bader charges, e": {"Cu": -2.1, "Al": 1.06}, "r²SCAN chemical potentials, in eV from the pure elements'": {"Cu-rich": {"Cu": 0.0, "Al": -0.24}, "Al-rich": {"Cu": -0.48, "Al": 0.0}}}, "values": {"migration barrier, eV": {"r²SCAN": 0.84, "PBEsol": 0.8, "RPBE": 0.78, "optB86b-vdW": 0.77}, "vacancy's formation energy, eV": {"against pure Al": {"r²SCAN": 1.32, "PBEsol": 1.5, "RPBE": 1.3, "optB86b-vdW": 1.39}, "Cu-rich": {"r²SCAN": 1.09, "PBEsol": 1.24, "RPBE": 1.07, "optB86b-vdW": 1.16}, "Al-rich": {"r²SCAN": 1.32, "PBEsol": 1.5, "RPBE": 1.3, "optB86b-vdW": 1.39}}, "activation energy with equilibrium vacancies, eV": {"Cu-rich": {"r²SCAN": 1.59, "PBEsol": 1.72, "RPBE": 1.44, "optB86b-vdW": 1.57}, "Al-rich": {"r²SCAN": 1.83, "PBEsol": 1.98, "RPBE": 1.66, "optB86b-vdW": 1.81}}, "binding energy of the lowest pair, eV": {"r²SCAN": 0.34, "PBEsol": 0.31, "RPBE": 0.42, "optB86b-vdW": 0.36}, "activation energy at a fixed concentration of vacancies, eV": {"r²SCAN": 0.5, "PBEsol": 0.49, "RPBE": 0.36, "optB86b-vdW": 0.42}, "r²SCAN binding energy of a pair 4.88 Å apart, partly with the quicker settings, eV": 0.09, "the path's highest hop that moves the guest": {"in which": "the guest moves 2.78 Å", "its top over the lowest pair, eV": {"r²SCAN": 0.84, "PBEsol": 0.87, "RPBE": 0.76, "optB86b-vdW": 0.77}}, "directions": "That barrier is for travel within the (1 1 0) plane or any equivalent. A vacancy that goes further than 5.6 Å from the guest wasn't tried, and might open more directions at that barrier.", "migration barrier in all three dimensions (an upper bound), eV": {"r²SCAN": 1.24, "PBEsol": 1.21, "RPBE": 1.17, "optB86b-vdW": 1.12}, "agreement": "r²SCAN, PBEsol, RPBE and optB86b-vdW put the migration barrier from 0.77 to 0.84 eV, a spread of 8% of r²SCAN's value."}, "rates": {"about": "Each is log₁₀ of a rate in s⁻¹, as ν exp(−E/kT) with that functional's energy. ν is 1.8 THz, the frequency in a sine-shaped well of the limiting hop's r²SCAN height, length and mass. That leaves out the entropy and the number of equivalent hops, which can add two or more decades, and an error of 0.1 eV is 0.75 decades at 400 °C.", "one pair's passages over the highest saddle": {"100 °C": {"r²SCAN": 0.9, "PBEsol": 1.5, "RPBE": 1.7, "optB86b-vdW": 1.8}, "400 °C": {"r²SCAN": 5.9, "PBEsol": 6.3, "RPBE": 6.4, "optB86b-vdW": 6.5}, "800 °C": {"r²SCAN": 8.3, "PBEsol": 8.5, "RPBE": 8.6, "optB86b-vdW": 8.6}}}, "the lowest form, in r²SCAN": {"form": "The guest is on a site of Al, 0.47 Å from its centre. Empty site: Al (2.2 Å from the guest).", "guest's nearest atoms' distances, Å": {"Cu": [2.76, 2.76, 2.76, 2.76], "Al": [2.9, 2.9, 2.91, 2.91, 3.04, 3.04, 3.06, 3.07]}, "guest's Bader charge, e": -0.27, "guest's Bader volume, Å³": 20.2, "guest's moment, μB": 0.0, "relaxation volume, Å³": -3.5, "atoms around the guest (x y z from it, Å)": "Cu 2.40 0.64 -1.20; Cu 2.40 0.64 1.20; Cu -0.64 -2.40 -1.20; Cu -0.64 -2.40 1.20; Al -1.58 -0.33 -2.41; Al 0.33 1.58 -2.41; Al 0.32 1.58 2.42; Al -1.58 -0.33 2.42; Al 1.43 2.69 0.00; Al -2.69 -1.43 0.00; Al 1.39 -1.39 -2.35; Al 1.39 -1.39 2.35"}, "the highest saddle, in r²SCAN": {"on a hop in which": "the guest moves 2.78 Å", "guest's nearest atoms' distances, Å": {"Cu": [2.49, 3.03, 3.04, 3.22], "Al": [2.55, 2.57, 2.7, 2.71]}, "guest's Bader charge, e": -0.8, "guest's Bader volume, Å³": 23.8, "guest's moment, μB": 0.0, "relaxation volume, Å³": 2.1, "atoms around the guest (x y z from it, Å)": "Cu 0.00 -2.49 -0.03; Al 1.09 1.94 1.26; Al -1.09 1.93 -1.30; Al 2.06 -1.31 1.14; Al -2.05 -1.31 -1.19; Cu 2.93 0.79 -0.03; Cu -2.93 0.79 -0.02; Cu 0.02 -2.22 2.34; Cu -0.02 -2.22 -2.39"}, "path": {"about": "Energies here are r²SCAN's with the quicker settings, over form A, which is the lowest with the final ones. These hops can be repeated without end, and each round advances the guest by 2.4 Å along [0 0 1] on average.", "forms": {"A": {"energy, eV": 0.0, "form": "The guest is on a site of Al, 0.47 Å from its centre. Empty site: Al (2.2 Å from the guest)."}, "B": {"energy, eV": 0.17, "form": "The guest is on a site of Al, 0.21 Å from its centre. Empty site: Al (3.0 Å from the guest)."}, "C": {"energy, eV": 0.2, "form": "The guest is on a site of Al, 0.2 Å from its centre. Empty site: Al (2.9 Å from the guest)."}}, "hops": [{"from": "B", "to": "C", "in which": "an atom of Al moves 2.6 Å", "top, eV": 0.68}, {"from": "C", "to": "C", "in which": "the guest moves 2.78 Å", "top, eV": 0.78}, {"from": "C", "to": "B", "in which": "an atom of Al moves 2.6 Å", "top, eV": 0.68}]}, "run_times": ["r²SCAN relaxation of the perfect supercell, in our DFT code (96 atoms): 31 s on 16 vCPUs (AMD EPYC).", "r²SCAN single points at the full cutoff, on the fine mesh with a search for lower electronic states, and on the coarse mesh, in our DFT code, 11 runs (95 to 96 atoms): 381 to 978 s each on 16 vCPUs (AMD EPYC, Intel Xeon).", "single points in PBEsol, RPBE, optB86b-vdW, in our DFT code, 4 runs (95 to 96 atoms): 53 to 600 s each on 8 vCPUs (AMD EPYC).", "relaxations of a reference crystal or molecule in each functional, in our DFT code, 8 runs (1 to 6 atoms): 5 to 119 s each on 8 vCPUs (AMD EPYC).", "a search for forms and paths with the learned potential PET-MAD-S 1.6, which only proposes structures (95 atoms): 585 s on 8 vCPUs (AMD EPYC).", "a stretch of the search for the lowest path, which is many r²SCAN relaxations and elastic bands, in our DFT code (95 atoms): 1,606 s on 16 vCPUs (AMD EPYC).", "a search for single sites' forms with the learned potential PET-MAD-S 1.6, which only proposes structures, 2 runs (95 to 96 atoms): 79 to 171 s each on 4 vCPUs (AMD EPYC, Intel Xeon).", "r²SCAN relaxations of one site, in our DFT code, 2 runs (95 to 96 atoms): 31 to 47 s each on 8 vCPUs (AMD EPYC)."]}